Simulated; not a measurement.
{"formula": "SrCrVO5", "space_group": "C2/c", "property": "altermagnetism and spin splitting", "method": {"name": "r²SCAN+U (U = 1 eV on Cr and 1 eV on V)", "program": "dft", "known_error": "Its classing of a given order agreed with a second analysis for all 137 antiferromagnets in our tests, and r²SCAN overstated the largest splitting by 40% in the one metal that we set against photoemission (Yang et al., arXiv:2405.12575)."}, "notes": ["These values belong to the calculated collinear order, which may well not be the real one, and another order would have others.", "The remaining notes are on the crystal's structure and ground state.", "In our tests on oxides, the gap in r²SCAN with a U missed measured ones by 0.5 eV on average, and was about as often too wide as too narrow.", "r²SCAN+U can choose the wrong magnetic order, or give one to a crystal that really has none."], "caution": "Some of these results are doubtful; see the notes after them.", "structure": {"cell": {"a": 6.864, "b": 9.081, "c": 7.202, "beta": 113.58}, "sites": [["Sr", "4e", 0, 0.3234, 0.25], ["Cr", "4a", 0, 0, 0], ["V", "4e", 0, 0.6861, 0.25], ["O", "4e", 0, 0.0634, 0.25], ["O", "8f", 0.0989, 0.2064, 0.61], ["O", "8f", 0.1901, 0.4283, 0.9108]], "relaxed_in": "r²SCAN+U (U = 1 eV on Cr and 1 eV on V)", "starting_structure": "a calculated one from the Alexandria database"}, "values": {"is_altermagnet": true, "largest_spin_moment_within_a_sphere_μB": 2.26, "wave_type": "d", "mean_splitting_in_the_top_1_eV_of_filled_states_eV": 0.02, "mean_splitting_in_the_bottom_1_eV_of_empty_states_eV": 0.058, "largest_splitting_in_those_filled_states_eV": 0.069, "is_clearly_below_other_sorts_of_order": false, "best_other_order_less_best_altermagnet_meV_per_magnetic_atom": -0.1}, "ground_state": {"method": "r²SCAN+U", "program": "dft", "energy_above_hull_meV_per_atom": 76, "magnetic_order": "antiferromagnetic"}, "notes_on_the_results": {"notes": ["In the calculated order, spins are opposed in all of the Cr–Cr pairs at 3.60 Å. The real crystal's pattern can be another.", "It is an altermagnet, of d-wave type. No translation or inversion takes one spin's atoms to the other's, but a twofold rotation does. So the two spins' bands are split, with a sign that changes across two surfaces through Γ. Of the orders that were searched, the best that isn't an altermagnet lies within 1 meV per Cr of it, which is too close to rank. That compares the best order of each sort on the structure and k-points of the search's rougher runs, and so leaves out what each gains by relaxing. An order that alternates from cell to cell is no altermagnet. For each of the 5 distinct ways to double the cell, the one that is most like this order was also run, with no atom moved from this order's own relaxed structure. The lowest of those, which alternates across the (010) planes, lies within 1 meV per Cr of it, which is too close to rank. The energy that is given for the best other order counts the lowest of the doubled cells too.", "The splittings leave out spin–orbit coupling, and are between each band and the same band of the other spin at its k-point. A mean splitting is over a mesh of 1,009 k-points that is skewed to keep off the planes where symmetry allows no splitting. The largest splitting found in the top 1 eV of the filled states is 0.069 eV, between −0.64 and −0.57 eV from the valence top, at a point near k = (0.41, 0.5, −0.09). Bands are paired in order of energy, which understates a splitting where they cross. Here k is in the reciprocal axes of the conventional cell."]}, "run_times": {"this_property": ["r²SCAN+U single point with band energies (16 atoms, 192 k-points, bands at 504 k-points, spin-polarised): 91 s on 16 vCPUs (AMD EPYC).", "r²SCAN+U single point, 6 runs (spin-polarised): from 26 s (16 atoms, 144 k-points) to 55 s (32 atoms, 72 k-points) on 16 vCPUs (AMD EPYC), summing to 4.1 min.", "Together these used 90 vCPU-minutes."]}}